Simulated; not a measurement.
{"formula": "YSc5N6", "space_group": "C2/m", "property": "Bader charges", "method": {"name": "r²SCAN, with Bader's analysis of the density", "program": "our DFT code", "known_error": "In our tests on over 100 crystals, our DFT code's and VASP's mean charges of an element differed by 0.01 e in the median, and by about 0.3 e at most, in perchlorates, where our DFT code's match a calculation with all the electrons."}, "notes": ["A Bader charge is not an oxidation state: in a salt it's usually smaller, and in an alloy it also counts how the atoms share the space.", "Our own script averages the atoms' charges, and gives any maximum of the density on a bond between two like atoms of a non-metal or metalloid to those atoms."], "caution": "The crystal's structure or ground state is in some doubt; see the notes after the results.", "structure": {"cell": {"a": 5.6, "b": 9.701, "c": 5.595, "beta": 109.47}, "sites": [["Y", "2a", 0, 0, 0], ["Sc", "2d", 0, 0.5, 0.5], ["Sc", "4g", 0, 0.3337, 0], ["Sc", "4h", 0, 0.1689, 0.5], ["N", "4i", 0.2582, 0, 0.7446], ["N", "8j", 0.2435, 0.3284, 0.7453]], "relaxed_in": "r²SCAN", "starting_structure": "a calculated one from the Alexandria database"}, "values": {"mean_charges_e": {"Y": 1.95, "Sc": 1.88, "N": -1.9}, "mean_basin_volumes_Å3": {"Y": 11.9, "Sc": 8.9, "N": 14.5}}, "ground_state": {"method": "r²SCAN", "program": "our DFT code", "energy_above_hull_meV_per_atom": 39, "magnetic_order": "none"}, "notes_on_the_results": {"notes": ["The remaining notes are on the crystal's structure and ground state.", "In r²SCAN, a gap as narrow as this crystal's is often half the real one, or less."]}, "run_times": {"this_property": ["Our DFT code, r²SCAN single point with Bader charges (12 atoms, 288 k-points): 25 s on 4 vCPUs (Intel Xeon)."]}}